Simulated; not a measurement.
{"formula": "C13H11N3O2", "space_group": "P-1", "property": "relaxed structure and formation energy", "method": {"name": "r²SCAN+rVV10", "program": "dft", "known_error": "On molecular and organic crystals with hydrogen in our tests, none with a Hubbard U, it put 14 formation energies 0.1 eV per atom below their measured enthalpies, and made volumes 5% too small, on average. Its competing phases and elements may have used any of our builds. Put on one zero, their energies agreed within 0.13 meV per atom in nine of ten, but about one magnetic run in fifty ended in another state."}, "notes": ["The hull is built from a list of measured and predicted phases of these elements, in the same method. Most of those were relaxed by a learned potential and then loosely by DFT, which in a few left the potential's cell as it was.", "The formation energy leaves out zero-point energy, which matters with so much hydrogen, and in our tests those of compounds rich in N–H bonds lay 0.06 to 0.19 eV per atom below their measured enthalpies.", "The cohesive energy is relative to free atoms, and not to free molecules.", "An organic compound can lie far above the hull and still keep, since its bonds change only over high barriers.", "The groups are judged by their atoms' distances, and leave out bonds to metals.", "A label such as C1 counts that element's sites, in the structure's order.", "The formation energy is relative to graphite, H₂ molecules, O₂ molecules and N₂ molecules.", "Our list of phases has no other structure of this formula, so none was compared.", "In a crystal of molecules, the gap in r²SCAN+rVV10 was typically 35 to 45% narrower than by G₀W₀ in our tests."], "values": {"formation_energy_eV_per_atom": -0.15, "energy_above_hull_meV_per_atom": 202, "cohesive_energy_eV_per_atom": 5.18, "band_gap_eV": 2.15, "gap_is_direct": false, "least_direct_gap_eV": 2.29, "density_g_per_cm3": 1.49, "volume_Å3_per_atom": 9.28, "magnetic_order": "none", "covalent_groups_of_non_metals_per_formula_unit": {"C13H11N3O2": 1}, "dimensions_of_bonding": 0, "is_polar": false, "nearest_neighbours_Å": {"H–N": 1.01, "C–H": 1.08, "C–N": 1.16, "C–O": 1.22, "C–C": 1.37}, "neighbours": {"C1, C7, C12 and C13": "1 H at 1.08 Å and 2 C at 1.37 to 1.41 Å (C–C–C 120 to 121°)", "C2": "2 N at 1.34 Å and 1 C at 1.45 Å", "C3, C4 and C8": "3 C at 1.37 to 1.48 Å", "C5": "1 N at 1.35 Å and 2 C at 1.42 and 1.43 Å", "C6": "2 O at 1.22 and 1.34 Å (123° apart) and 1 C at 1.48 Å", "C9": "1 N at 1.16 Å and 1 C at 1.42 Å (N–C–C 178°)", "C10": "3 H at 1.09 Å and 1 C at 1.51 Å", "C11": "2 H at 1.09 Å (109° apart), 1 O at 1.44 Å and 1 C at 1.51 Å (O–C–C 106°)", "H1, H3, H5, H6, H7, H8, H9, H10 and H11": "1 C at 1.08 to 1.09 Å", "H2": "1 N at 1.02 Å, facing 1 N at 2.16 Å (N–H···N 172°)", "H4": "1 N at 1.01 Å, facing 1 O at 1.99 Å (N–H···O 129°)", "O1": "2 C at 1.34 and 1.44 Å (118° apart)", "O2": "1 C at 1.22 Å", "N1": "2 C at 1.34 and 1.35 Å (119° apart)", "N2": "2 H at 1.01 and 1.02 Å (118° apart) and 1 C at 1.34 Å", "N3": "1 C at 1.16 Å"}, "lowest_mixture_of_other_formulas": [{"formula": "C", "share_of_atoms": 0.431}, {"formula": "NH3·H2O", "space_group": "Pbca", "share_of_atoms": 0.241, "formation_energy_eV_per_atom": -0.675}, {"formula": "NH4CH2O2N", "space_group": "Ibam", "share_of_atoms": 0.19, "formation_energy_eV_per_atom": -0.731, "structure_is_from": "the Materials Project"}, {"formula": "NH3", "space_group": "P2_13", "share_of_atoms": 0.138, "formation_energy_eV_per_atom": -0.365, "structure_is_from": "the Materials Project"}], "energy_above_that_mixture_meV_per_atom": 202}, "structure": {"cell": {"a": 7.524, "b": 8.512, "c": 9.322, "alpha": 67.9, "beta": 76.64, "gamma": 86.52}, "sites": [["C", "2i", 0.0385, 0.0652, 0.2028], ["C", "2i", 0.0494, 0.219, 0.6089], ["C", "2i", 0.0713, 0.0378, 0.6574], ["C", "2i", 0.1603, 0.996, 0.1049], ["C", "2i", 0.1631, 0.816, 0.1569], ["C", "2i", 0.2096, 0.9626, 0.5635], ["C", "2i", 0.2694, 0.0988, 0.9581], ["C", "2i", 0.2769, 0.7467, 0.0514], ["C", "2i", 0.2778, 0.569, 0.0908], ["C", "2i", 0.3385, 0.5242, 0.6823], ["C", "2i", 0.3473, 0.7035, 0.5634], ["C", "2i", 0.38, 0.0278, 0.8602], ["C", "2i", 0.3837, 0.8515, 0.907], ["H", "2i", 0.0308, 0.2017, 0.1656], ["H", "2i", 0.1123, 0.449, 0.4246], ["H", "2i", 0.2018, 0.4681, 0.7118], ["H", "2i", 0.217, 0.2742, 0.3914], ["H", "2i", 0.2642, 0.2351, 0.9254], ["H", "2i", 0.3105, 0.7105, 0.4543], ["H", "2i", 0.3726, 0.5214, 0.7908], ["H", "2i", 0.4358, 0.447, 0.6333], ["H", "2i", 0.4656, 0.1052, 0.7476], ["H", "2i", 0.4721, 0.7952, 0.8312], ["H", "2i", 0.481, 0.7654, 0.5333], ["O", "2i", 0.2136, 0.7947, 0.6382], ["O", "2i", 0.3107, 0.0404, 0.4353], ["N", "2i", 0.0642, 0.7125, 0.2985], ["N", "2i", 0.1447, 0.3247, 0.4686], ["N", "2i", 0.2794, 0.4245, 0.1183]], "relaxed_in": "r²SCAN+rVV10", "before_relaxation": {"source": "a measured one from the Crystallography Open Database", "space_group": "P-1", "cell": {"a": 7.699, "b": 8.762, "c": 9.726, "alpha": 66.36, "beta": 74.77, "gamma": 84.53}, "sites": [["C", "2i", 0.0372, 0.0604, 0.2008], ["C", "2i", 0.0482, 0.2169, 0.613], ["C", "2i", 0.0685, 0.0384, 0.6614], ["C", "2i", 0.1584, 0.9931, 0.1045], ["C", "2i", 0.1615, 0.8174, 0.1567], ["C", "2i", 0.2053, 0.9647, 0.5664], ["C", "2i", 0.2666, 0.0923, 0.9597], ["C", "2i", 0.273, 0.7493, 0.0549], ["C", "2i", 0.2742, 0.5722, 0.0953], ["C", "2i", 0.3293, 0.5317, 0.681], ["C", "2i", 0.3405, 0.7095, 0.5665], ["C", "2i", 0.3754, 0.0226, 0.8655], ["C", "2i", 0.3793, 0.8488, 0.914], ["H", "2i", 0.0293, 0.1755, 0.1693], ["H", "2i", 0.1259, 0.4267, 0.4447], ["H", "2i", 0.21, 0.4887, 0.7058], ["H", "2i", 0.214, 0.2816, 0.4124], ["H", "2i", 0.264, 0.2077, 0.9274], ["H", "2i", 0.3118, 0.7169, 0.4727], ["H", "2i", 0.3565, 0.5267, 0.7736], ["H", "2i", 0.4144, 0.4662, 0.6368], ["H", "2i", 0.4464, 0.0898, 0.77], ["H", "2i", 0.4541, 0.8005, 0.8508], ["H", "2i", 0.4607, 0.7546, 0.5397], ["O", "2i", 0.211, 0.7998, 0.6414], ["O", "2i", 0.3008, 0.0402, 0.4408], ["N", "2i", 0.0637, 0.7145, 0.2981], ["N", "2i", 0.1404, 0.3209, 0.4733], ["N", "2i", 0.2748, 0.4324, 0.1234]]}}, "measured": ["Measured at an unlisted temperature: a = 7.699 Å, b = 8.762 Å, c = 9.726 Å, α = 66.36°, β = 74.77° and γ = 84.53° (Swamy et al., The Journal of organic chemistry, 2019; COD 4037732). The relaxed volume is 7.2% smaller. In the measured cell, the relaxed fractional coordinates put every atom but H within 0.10 Å of its measured place, and every H within 0.26 Å. A measured place of H is often rough, above all where it was found with X-rays, which hardly see H and put it too near the atom that it is bonded to."], "notes_on_the_results": {"notes": ["DFT reaches this structure both by itself and after a learned potential has taken the relaxation's first steps. No distortion of lower symmetry was looked for, except any that an order of spins or orbitals brings, so the crystal may be unstable against one.", "Its volume ends 7% smaller than in the measured structure from which it began. The calculation leaves out thermal and zero-point expansion.", "The strongest bonds, judged by their lengths, form separate C₁₃H₁₁O₂N₃ groups, and the shortest contact between those is H–N at 2.16 Å. Between atoms other than H it is N–N at 2.98 Å.", "No moments survive from a start with parallel spins.", "The band gap is indirect, from the zone-boundary point k = (0.5, 0, 0) to the zone-boundary point k = (0, 0.5, 0.5). The least direct gap lies at a point near k = (−0.2, 0.43, 0.4). Here k is in the reciprocal axes of the conventional cell."]}, "run_times": {"relaxation_and_ground_state": ["The learned potential PET-MAD, first guess at the structure, which DFT may not use (58 atoms): 53 s on 4 vCPUs (AMD EPYC).", "r²SCAN+rVV10 single point, 2 runs (58 atoms, 18 k-points, spin-polarised): 13 to 16 s each on 16 vCPUs (AMD EPYC).", "r²SCAN+rVV10 relaxation, 4 runs (58 atoms): from 8 s (18 k-points, 2 steps) to 36 s (18 k-points, 16 steps) on 16 vCPUs, summing to 86 s.", "r²SCAN+rVV10 single point with band energies, 2 runs (58 atoms, 18 k-points): 13 s (bands at 52 k-points) and 26 s (bands at 89 k-points) on 16 vCPUs (AMD EPYC).", "Together these used 45 vCPU-minutes."]}}